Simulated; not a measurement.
{"formula": "Ti2AgN", "space_group": "R-3m", "property": "electric field gradients and quadrupole couplings", "method": {"name": "r²SCAN", "program": "dft", "known_error": "In our tests on 74 crystals, 83 quadrupole couplings of various elements lay typically 10% from the measured ones, and within 25% four times in five, though small ones can be far off."}, "notes": ["The gradients are for atoms at rest. Vzz is the tensor's principal value of largest size. A coupling is the size of eQVzz/h, for the isotope's tabulated quadrupole moment Q (Stone, IAEA, INDC(NDS)-0833, 2021)."], "caution": "Some of these results are doubtful; see the notes after them.", "values": {"sites": {"Ti": {"Vzz_1e21_V_per_m2": 2.53, "asymmetry": 0.0, "isotope": "49Ti", "quadrupole_coupling_size_MHz": 15.1, "highest_NQR_line_MHz": 3.24}, "Ag": {"Vzz_1e21_V_per_m2": -9.0, "asymmetry": 0.0}, "N": {"Vzz_1e21_V_per_m2": -0.24, "asymmetry": 0.0, "Vzz_axis": "along c", "isotope": "14N", "quadrupole_coupling_size_MHz": 0.119, "highest_NQR_line_MHz": 0.089}}}, "structure": {"cell": {"a": 3.01, "c": 20.764}, "sites": [["Ti", "6c", 0, 0, 0.2209], ["Ag", "3a", 0, 0, 0], ["N", "3b", 0, 0, 0.5]], "relaxed_in": "r²SCAN", "starting_structure": "a calculated one from the Alexandria database"}, "ground_state": {"method": "r²SCAN", "program": "dft", "energy_above_hull_meV_per_atom": 77, "magnetic_order": "none"}, "notes_on_the_results": {"notes": ["By Löwdin's projections, N's p orbital along the axis of Vzz holds 1.43 electrons, and the two across it 1.41 each on average. These counts move charge from anions to cations, so they compare only between sites with like neighbours, and to about 0.03 electron. In our tests an imbalance of under 0.2 electron followed the gradient poorly.", "At Ti and Ag, a coarser mesh of k-points may change the gradient by up to a quarter, or by 0.04 × 10²¹ V/m² where it is small."]}, "run_times": {"this_property": ["r²SCAN single point with electric field gradients (4 atoms, 21,168 k-points): 24 s on 16 vCPUs (Intel Xeon).", "r²SCAN single point with electric field gradients (4 atoms, 7,744 k-points): 65 s on 4 vCPUs (Intel Xeon).", "r²SCAN single point (4 atoms, 4,624 k-points): 59 s on 4 vCPUs (Intel Xeon).", "Together these used 15 vCPU-minutes."]}}